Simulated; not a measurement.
{"formula": "Ca4Al6O12(SO4)", "space_group": "I-43m", "property": "spin–orbit splittings at the band edges", "method": {"name": "r²SCAN with spin–orbit coupling", "program": "dft", "known_error": "In our tests on 11 semiconductors with no atom heavier than tellurium, r²SCAN's split-off energies were typically 5% under the measured ones (in Carrier and Wei, arXiv:cond-mat/0403409), while its gaps are usually too narrow, and its spin splittings have had only one test against measurement (Sakano et al., arXiv:1205.3005)."}, "notes": ["The bands, and so the gap, were made self-consistent with spin–orbit coupling, with no atom moved.", "The remaining notes are on the crystal's structure and ground state.", "The gap in r²SCAN is typically 20 to 30% too narrow, by our tests."], "values": {"r²SCAN_gap_without_the_coupling_eV": 4.75, "r²SCAN_gap_with_the_coupling_eV": 4.75, "valence_top_at": "Γ", "conduction_bottom_at": "Γ", "valence_spin_splitting_meV": 0, "valence_spin_splitting_coefficient_α_eV_Å": "under 0.05", "conduction_spin_splitting_meV": 0, "conduction_spin_splitting_coefficient_α_eV_Å": "under 0.05"}, "structure": {"cell": {"a": 9.328}, "sites": [["Ca", "8c", 0.2356, 0.2356, 0.2356], ["Al", "12d", 0.25, 0.5, 0], ["S", "2a", 0, 0, 0], ["O", "8c", 0.0918, 0.0918, 0.0918], ["O", "24g", 0.157, 0.157, 0.5372]], "relaxed_in": "r²SCAN", "starting_structure": "a calculated one from the Alexandria database"}, "ground_state": {"method": "r²SCAN", "program": "dft", "energy_above_hull_meV_per_atom": 53, "magnetic_order": "none"}, "notes_on_the_results": {"notes": ["Without the coupling, neither edge is a threefold level that lies clear of the other bands, so no split-off energy is given.", "Spins at the valence edge: the band's two branches lie within 1 meV of each other. Near Γ they have no splitting that is linear in k, or one with a coefficient under 0.05 eV Å.", "Spins at the conduction edge: the band's two branches lie within 1 meV of each other. Near Γ they have no splitting that is linear in k, or one with a coefficient under 0.05 eV Å.", "The remaining notes are on the crystal's structure and ground state.", "Another structure of this formula, one from the Materials Project in space group Aem2, lies 43 meV per atom below the crystal."]}, "run_times": {"this_property": ["r²SCAN+SOC single point with band energies (27 atoms, 3×3×3 k-mesh, with a search for the band edges over many further k-points): 44 s on 16 vCPUs (AMD EPYC)."]}}